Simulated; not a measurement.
{"formula": "Sr2PtHfO6", "space_group": "C2/m", "property": "spin–orbit splittings at the band edges", "method": {"name": "r²SCAN with spin–orbit coupling", "program": "dft", "known_error": "In our tests on 11 semiconductors with no atom heavier than tellurium, r²SCAN's split-off energies were typically 5% under the measured ones (in Carrier and Wei, arXiv:cond-mat/0403409), while its gaps are usually too narrow, and its spin splittings have had only one test against measurement (Sakano et al., arXiv:1205.3005)."}, "notes": ["The bands, and so the gap, were made self-consistent with spin–orbit coupling, with no atom moved.", "The crystal has an inversion, which with time reversal keeps every level twofold, so no band's spins are split.", "Coordinates of k are in the reciprocal axes of the conventional cell.", "The remaining notes are on the crystal's structure and ground state.", "In our tests on compounds of Rh, Ir, Pd, Pt or Au with oxygen or a halogen, the gap in r²SCAN was typically 30 to 50% narrower than HSE06's, which may itself be too wide."], "values": {"r²SCAN_gap_without_the_coupling_eV": 2.18, "r²SCAN_gap_with_the_coupling_eV": 2.11, "valence_top_at": "zone-boundary point k = (0.5, 0.5, −0.5)", "conduction_bottom_at": "Γ", "valence_spin_splitting_meV": 0, "valence_spin_splitting_coefficient_α_eV_Å": 0, "conduction_spin_splitting_meV": 0, "conduction_spin_splitting_coefficient_α_eV_Å": 0}, "structure": {"cell": {"a": 9.821, "b": 5.658, "c": 5.724, "beta": 125.46}, "sites": [["Sr", "4i", 0.2515, 0, 0.7564], ["Pt", "2a", 0, 0, 0], ["Hf", "2d", 0, 0.5, 0.5], ["O", "4i", 0.247, 0, 0.3093], ["O", "8j", 0.0334, 0.247, 0.7862]], "relaxed_in": "r²SCAN", "starting_structure": "a calculated one, made by putting other elements into a structure from the Materials Project or the Crystallography Open Database and relaxing it with the learned potential PET-OMat"}, "ground_state": {"method": "r²SCAN", "program": "dft", "energy_above_hull_meV_per_atom": 0, "magnetic_order": "none"}, "notes_on_the_results": {"notes": ["Without the coupling, neither edge is a threefold level that lies clear of the other bands, so no split-off energy is given."]}, "run_times": {"this_property": ["r²SCAN+SOC single point with band energies (10 atoms, 4×4×4 k-mesh, with a search for the band edges over many further k-points): 11 s on 16 vCPUs (AMD EPYC)."]}}